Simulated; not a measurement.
{"formula": "Zr2Ru5GaSi2", "space_group": "P4/mbm", "property": "electric field gradients and quadrupole couplings", "method": {"name": "r²SCAN", "program": "dft", "known_error": "In our tests on 74 crystals, 83 quadrupole couplings of various elements lay typically 10% from the measured ones, and within 25% four times in five, though small ones can be far off."}, "notes": ["The gradients are for atoms at rest. Vzz is the tensor's principal value of largest size. A coupling is the size of eQVzz/h, for the isotope's tabulated quadrupole moment Q (Stone, IAEA, INDC(NDS)-0833, 2021). A site's number counts its element's sites in the structure's order."], "caution": "Some of these results are doubtful; see the notes after them.", "structure": {"cell": {"a": 9.694, "c": 3.19}, "sites": [["Zr", "4g", 0.1735, 0.6735, 0], ["Ru", "2c", 0, 0.5, 0.5], ["Ru", "8j", 0.0664, 0.2069, 0.5], ["Ga", "2a", 0, 0, 0], ["Si", "4g", 0.3721, 0.8721, 0]], "relaxed_in": "r²SCAN", "starting_structure": "a calculated one from the Alexandria database"}, "values": {"sites": {"Zr": {"Vzz_1e21_V_per_m2": -5.44, "asymmetry": 0.34, "isotope": "91Zr", "quadrupole_coupling_size_MHz": 23.1, "highest_NQR_line_MHz": 6.79}, "Ru1": {"Vzz_1e21_V_per_m2": 11.1, "asymmetry": 0.41, "isotope": "101Ru", "quadrupole_coupling_size_MHz": 123, "highest_NQR_line_MHz": 35.9}, "Ru2": {"Vzz_1e21_V_per_m2": -5.74, "asymmetry": 0.98, "isotope": "101Ru", "quadrupole_coupling_size_MHz": 63.9, "highest_NQR_line_MHz": 17.0}, "Ga": {"Vzz_1e21_V_per_m2": 3.73, "asymmetry": 0.0, "Vzz_axis": "along c", "isotope": "69Ga", "quadrupole_coupling_size_MHz": 15.4, "highest_NQR_line_MHz": 7.72}, "Si": {"Vzz_1e21_V_per_m2": 0.74, "asymmetry": 0.15}}}, "ground_state": {"method": "r²SCAN", "program": "dft", "energy_above_hull_meV_per_atom": 0, "magnetic_order": "none"}, "notes_on_the_results": {"notes": ["By Löwdin's projections, Ga's p orbital along the axis of Vzz holds 0.69 electrons, and the two across it 0.85 each on average. These counts move charge from anions to cations, so they compare only between sites with like neighbours, and to about 0.03 electron. In our tests an imbalance of under 0.2 electron followed the gradient poorly.", "At Zr, Ru1, Ru2 and Si, a coarser mesh of k-points may change the gradient by up to a quarter, or by 0.04 × 10²¹ V/m² where it is small.", "Where the asymmetry is near 1, Vzz's sign and axis say little."]}, "run_times": {"this_property": ["r²SCAN single point with electric field gradients, 2 runs (20 atoms): 19 s (288 k-points) and 25 s (640 k-points) on 16 vCPUs (Intel Xeon).", "r²SCAN single point (20 atoms, 288 k-points): 30 s on 16 vCPUs (Intel Xeon).", "Together these used 20 vCPU-minutes."]}}